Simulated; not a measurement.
{"material": "amorphous B₀.₇Al₀.₃O₁.₅ on Si", "family": "amorphous insulators on silicon, germanium and other cubic channels", "design": {"channel": "Si", "host": "B", "guest": "Al", "share": 0.3, "nitrogen": 0}, "what": "one periodic stack of amorphous B₀.₇Al₀.₃O₁.₅ and Si(001), with two interfaces", "formula": "Al17B39O100Si88", "method": "A stack is periodic, with two abrupt interfaces on Si(001), and has no native oxide, interlayer, hydrogen or fixed charge. The insulator has just enough extra anions to take the electrons of the faces' cut bonds. The insulator was melted and quenched between the faces by the learned potential PET-MAD, with every mass set to 25 u, under restraints that keep the channel whole, its back bonds free of anions, the anions apart and the film unpolarised. Then r²SCAN relaxed it for up to about eight steps at one k-point, with the channel's inner planes held, and lined up the two sides by the potentials at their atoms. The insulator's edges are medians over 6 cells of the glass alone, which PET-MAD quenched and r²SCAN relaxed. They are from PBE0 with 1/ε∞ of exact exchange, in one snapshot of PET-MAD's zero-point and 300 K vibrations. The channel's edges are HSE06's at r²SCAN's lattice, with the valence edge raised as spin–orbit coupling raises r²SCAN's. The code is our DFT code, but for the channel's lattice and spin–orbit shift and the glass's ε∞, which are VASP's.", "check_against_measurements": {"summary": "This method failed its check, against internal photoemission from one group on 12 channels and photoemission from seven groups on silicon. Between channels, a change in the insulator's conduction edge over the channel's valence edge was 0.68 eV off (root mean square), where 0.5 was allowed and predicting no change gives 0.70. A change of insulator was 0.69 eV off for electrons, against 0.64, and 0.87 for holes, against 0.92. Without silica, both were about twice as far off as predicting no change. Against internal photoemission, the conduction edges of insulators other than silica lay 0.5 eV too low on silicon, on average, and 0.5 eV too high on germanium. Barriers for holes were 0.7 eV too high on average, and Al₂O₃'s and HfO₂'s on silicon 0.9 to 2.3 eV too high. Nine of the alloy channels weren't compared, SiGe among them. The channel's gap, which the barrier for electrons subtracts, is unchecked, as are the density, the permittivity and the bonds.", "properties": {}}, "caveats": ["The potential feels no long-range field, and it sets where the ions near the interface end up, and so the interface's dipole. Melting eight pairs again in r²SCAN moved their mean barriers by up to 0.7 eV, and the standard errors leave that out.", "A stack has a gap if r²SCAN gives it over 0.3 eV at its one k-point. The others are averaged in, and the mean is unsound if they are the majority.", "By our own rule, a cell is partly crystallised if its cations' strongest Bragg peak is over half a perfect crystal's. Glassy ones have 0.15 to 0.4 of it, and some lie between.", "The hybrid's gaps of these glasses can miss those of real films by about 2 eV either way. Silica's is 9.9 eV against a measured 8.9 (Afanas'ev and Stesmans, 2000)."], "this_stack": {"electron_barrier_ev": 2.551, "hole_barrier_ev": 5.578, "r2scan_gap_at_one_k_point_ev": 1.175}, "mean_of_all_stacks": {"electron_barrier_ev": 2.557, "hole_barrier_ev": 5.57, "percent_with_a_gap": 90.0}, "partly_crystallised": false, "strongest_bragg_peak_of_the_cations": 0.172, "mean_atom_of_the_channel_faces": {"bonds_to_insulator_anions": 2.0, "bonds_to_insulator_cations": 0.0, "bonds_along_the_face": 0.0, "share_with_under_four_bonds": 0.0}, "largest_force_left_ev_angstrom": 0.5, "quench_ps": 13.8, "structure_from_learned_potential": {"lattice_angstrom": [[10.88, 0.0, 0.0], [0.0, 10.88, 0.0], [0.0, 0.0, 32.202]], "sites_fractional": [["Si", 0.0498, 0.0496, 0.4289], ["Si", 0.2475, 0.2569, 0.4102], ["Si", 0.977, 0.4872, 0.4205], ["Si", 0.2539, 0.7672, 0.4234], ["Si", 0.4607, 0.975, 0.4223], ["Si", 0.7739, 0.2807, 0.4233], ["Si", 0.4495, 0.4544, 0.4243], ["Si", 0.7279, 0.7462, 0.4296], ["Si", 0.1155, 0.3851, 0.3752], ["Si", 0.3738, 0.1196, 0.3759], ["Si", 0.1228, 0.8869, 0.3822], ["Si", 0.3659, 0.6193, 0.3836], ["Si", 0.6171, 0.3749, 0.3829], ["Si", 0.8809, 0.1271, 0.3858], ["Si", 0.6194, 0.8775, 0.3838], ["Si", 0.8668, 0.6361, 0.3833], ["Si", 0.9954, 0.2472, 0.3376], ["Si", 0.2469, 0.997, 0.3359], ["Si", 0.9985, 0.7546, 0.3403], ["Si", 0.2489, 0.5046, 0.3365], ["Si", 0.5036, 0.2481, 0.3376], ["Si", 0.7509, 0.0015, 0.3418], ["Si", 0.4983, 0.7463, 0.3406], ["Si", 0.7458, 0.5032, 0.3401], ["Si", 0.125, 0.125, 0.2956], ["Si", 0.375, 0.375, 0.2956], ["Si", 0.125, 0.625, 0.2956], ["Si", 0.375, 0.875, 0.2956], ["Si", 0.625, 0.125, 0.2956], ["Si", 0.875, 0.375, 0.2956], ["Si", 0.625, 0.625, 0.2956], ["Si", 0.875, 0.875, 0.2956], ["Si", 0.0, 0.0, 0.2534], ["Si", 0.25, 0.25, 0.2534], ["Si", 0.0, 0.5, 0.2534], ["Si", 0.25, 0.75, 0.2534], ["Si", 0.5, 0.0, 0.2534], ["Si", 0.75, 0.25, 0.2534], ["Si", 0.5, 0.5, 0.2534], ["Si", 0.75, 0.75, 0.2534], ["Si", 0.125, 0.375, 0.2112], ["Si", 0.375, 0.125, 0.2112], ["Si", 0.125, 0.875, 0.2112], ["Si", 0.375, 0.625, 0.2112], ["Si", 0.625, 0.375, 0.2112], ["Si", 0.875, 0.125, 0.2112], ["Si", 0.625, 0.875, 0.2112], ["Si", 0.875, 0.625, 0.2112], ["Si", 0.0, 0.25, 0.1689], ["Si", 0.25, 0.0, 0.1689], ["Si", 0.0, 0.75, 0.1689], ["Si", 0.25, 0.5, 0.1689], ["Si", 0.5, 0.25, 0.1689], ["Si", 0.75, 0.0, 0.1689], ["Si", 0.5, 0.75, 0.1689], ["Si", 0.75, 0.5, 0.1689], ["Si", 0.125, 0.125, 0.1267], ["Si", 0.375, 0.375, 0.1267], ["Si", 0.125, 0.625, 0.1267], ["Si", 0.375, 0.875, 0.1267], ["Si", 0.625, 0.125, 0.1267], ["Si", 0.875, 0.375, 0.1267], ["Si", 0.625, 0.625, 0.1267], ["Si", 0.875, 0.875, 0.1267], ["Si", 0.9989, 0.9996, 0.0851], ["Si", 0.2559, 0.2502, 0.0837], ["Si", 0.9984, 0.4989, 0.0842], ["Si", 0.2527, 0.7515, 0.0844], ["Si", 0.4972, 0.0012, 0.0839], ["Si", 0.7512, 0.2538, 0.0845], ["Si", 0.4974, 0.5002, 0.0829], ["Si", 0.7517, 0.7506, 0.0851], ["Si", 0.1307, 0.3781, 0.0431], ["Si", 0.3813, 0.1294, 0.0389], ["Si", 0.1268, 0.8776, 0.0435], ["Si", 0.3775, 0.6327, 0.0401], ["Si", 0.6284, 0.3776, 0.041], ["Si", 0.8792, 0.1296, 0.0434], ["Si", 0.6266, 0.8755, 0.044], ["Si", 0.8745, 0.6267, 0.0421], ["Si", 0.0271, 0.2337, 0.0026], ["Si", 0.228, 0.0226, 0.0011], ["Si", 0.0219, 0.7318, 0.0023], ["Si", 0.2283, 0.5261, 0.001], ["Si", 0.5396, 0.2271, 0.9971], ["Si", 0.739, 0.0152, 0.0042], ["Si", 0.524, 0.7425, 0.998], ["Si", 0.7262, 0.5298, 0.9996], ["O", 0.8079, 0.9451, 0.966], ["B", 0.9057, 0.8953, 0.9458], ["O", 0.3082, 0.8115, 0.5903], ["Al", 0.4867, 0.3209, 0.9021], ["B", 0.2732, 0.7131, 0.8844], ["O", 0.7474, 0.4298, 0.7639], ["O", 0.3447, 0.3489, 0.4349], ["Al", 0.3811, 0.8994, 0.9262], ["B", 0.081, 0.6545, 0.4801], ["O", 0.0417, 0.0071, 0.4761], ["O", 0.0274, 0.1959, 0.7107], ["Al", 0.1409, 0.695, 0.6394], ["B", 0.8263, 0.4765, 0.9177], ["O", 0.0911, 0.8162, 0.6091], ["Al", 0.2873, 0.9878, 0.8076], ["O", 0.7988, 0.589, 0.7159], ["O", 0.623, 0.6177, 0.5134], ["O", 0.3801, 0.4163, 0.745], ["O", 0.7052, 0.1702, 0.543], ["O", 0.1797, 0.7196, 0.465], ["O", 0.7153, 0.2294, 0.4673], ["O", 0.1236, 0.1717, 0.6239], ["B", 0.5849, 0.584, 0.4757], ["B", 0.1781, 0.5394, 0.841], ["O", 0.7927, 0.9893, 0.6358], ["O", 0.4564, 0.987, 0.5356], ["O", 0.4791, 0.8138, 0.9572], ["Al", 0.1008, 0.5031, 0.6999], ["B", 0.2821, 0.0855, 0.7244], ["Al", 0.5431, 0.5786, 0.5589], ["O", 0.1212, 0.9186, 0.8334], ["B", 0.9158, 0.2748, 0.9257], ["O", 0.6005, 0.8965, 0.8787], ["O", 0.387, 0.7303, 0.7293], ["O", 0.6164, 0.6664, 0.5986], ["Al", 0.3424, 0.3521, 0.6983], ["O", 0.8756, 0.3851, 0.4371], ["O", 0.9772, 0.3046, 0.9613], ["O", 0.3742, 0.9382, 0.6453], ["B", 0.7101, 0.1988, 0.5064], ["O", 0.9285, 0.8004, 0.7051], ["O", 0.7617, 0.1114, 0.712], ["O", 0.2916, 0.0913, 0.7651], ["O", 0.6378, 0.115, 0.9871], ["O", 0.6237, 0.6336, 0.9863], ["B", 0.9397, 0.0586, 0.8934], ["O", 0.649, 0.8739, 0.5324], ["O", 0.6148, 0.0361, 0.7577], ["Al", 0.8631, 0.2274, 0.7037], ["O", 0.8667, 0.2018, 0.644], ["Al", 0.0279, 0.2073, 0.7664], ["O", 0.1039, 0.1573, 0.5503], ["O", 0.2086, 0.4411, 0.8624], ["O", 0.3866, 0.322, 0.8113], ["B", 0.7433, 0.8036, 0.5167], ["B", 0.0452, 0.0188, 0.8249], ["O", 0.4112, 0.044, 0.8963], ["B", 0.0918, 0.4339, 0.7817], ["B", 0.682, 0.0249, 0.7209], ["O", 0.1439, 0.1691, 0.4324], ["B", 0.4007, 0.8015, 0.764], ["O", 0.5399, 0.4291, 0.5731], ["O", 0.472, 0.0115, 0.8136], ["O", 0.2877, 0.639, 0.9178], ["B", 0.4071, 0.4229, 0.7861], ["B", 0.779, 0.3218, 0.782], ["O", 0.4957, 0.4956, 0.4706], ["O", 0.8095, 0.5927, 0.6252], ["O", 0.9471, 0.9426, 0.9091], ["O", 0.8969, 0.1535, 0.9169], ["O", 0.9767, 0.081, 0.8538], ["O", 0.305, 0.8376, 0.7877], ["B", 0.4048, 0.8827, 0.6085], ["B", 0.0626, 0.1375, 0.5887], ["O", 0.0362, 0.4429, 0.7449], ["O", 0.5663, 0.6811, 0.8676], ["Al", 0.5415, 0.3615, 0.6194], ["O", 0.6307, 0.6343, 0.4395], ["O", 0.0504, 0.0626, 0.7861], ["Al", 0.8683, 0.6668, 0.6758], ["O", 0.871, 0.3676, 0.9012], ["B", 0.1724, 0.8568, 0.5809], ["B", 0.2923, 0.9027, 0.6745], ["B", 0.8513, 0.6789, 0.8712], ["O", 0.7672, 0.7697, 0.864], ["O", 0.9529, 0.0683, 0.5943], ["O", 0.8239, 0.7466, 0.5439], ["B", 0.5467, 0.9159, 0.5519], ["Al", 0.5165, 0.5379, 0.8541], ["B", 0.6412, 0.2873, 0.8474], ["O", 0.3644, 0.8638, 0.4361], ["O", 0.1181, 0.5381, 0.8037], ["O", 0.2729, 0.9605, 0.9591], ["Al", 0.2533, 0.2972, 0.838], ["O", 0.2168, 0.6009, 0.7149], ["O", 0.7183, 0.273, 0.8158], ["O", 0.7522, 0.776, 0.6485], ["B", 0.2839, 0.6989, 0.7095], ["O", 0.2542, 0.9728, 0.7058], ["Al", 0.1512, 0.0465, 0.5152], ["B", 0.798, 0.3031, 0.6258], ["B", 0.7159, 0.6838, 0.6194], ["B", 0.7344, 0.9055, 0.6593], ["O", 0.5001, 0.038, 0.4661], ["B", 0.8696, 0.0828, 0.624], ["O", 0.4277, 0.4806, 0.9006], ["O", 0.3961, 0.6396, 0.5557], ["O", 0.1201, 0.625, 0.9881], ["O", 0.679, 0.2965, 0.6312], ["O", 0.0191, 0.7705, 0.7759], ["O", 0.2838, 0.1887, 0.6991], ["B", 0.9718, 0.7868, 0.7411], ["O", 0.5104, 0.2874, 0.9531], ["O", 0.1203, 0.3151, 0.7973], ["B", 0.3177, 0.6715, 0.5841], ["O", 0.2415, 0.6097, 0.6091], ["O", 0.5188, 0.8449, 0.7684], ["O", 0.0424, 0.5487, 0.4609], ["O", 0.3121, 0.8275, 0.8834], ["O", 0.9666, 0.6917, 0.857], ["B", 0.642, 0.7794, 0.8702], ["O", 0.294, 0.4648, 0.9596], ["O", 0.1849, 0.3829, 0.6785], ["O", 0.6009, 0.396, 0.8656], ["O", 0.2571, 0.1149, 0.8461], ["O", 0.3389, 0.2523, 0.8899], ["Al", 0.1404, 0.2271, 0.6722], ["O", 0.0193, 0.6946, 0.5144], ["O", 0.1241, 0.1264, 0.9885], ["O", 0.7835, 0.4707, 0.9577], ["O", 0.1638, 0.9174, 0.547], ["O", 0.4409, 0.365, 0.6583], ["B", 0.9209, 0.6673, 0.5393], ["Al", 0.0763, 0.7629, 0.8274], ["O", 0.245, 0.7787, 0.6757], ["B", 0.5367, 0.9638, 0.7792], ["O", 0.5201, 0.889, 0.5937], ["O", 0.2027, 0.6664, 0.8506], ["O", 0.7698, 0.8033, 0.4744], ["O", 0.0242, 0.6085, 0.6652], ["O", 0.6684, 0.9235, 0.6944], ["B", 0.3337, 0.5248, 0.9249], ["Al", 0.544, 0.0333, 0.8622], ["O", 0.8156, 0.5797, 0.8952], ["O", 0.4482, 0.5282, 0.8058], ["O", 0.8301, 0.3823, 0.6963], ["O", 0.5886, 0.1899, 0.8697], ["B", 0.332, 0.1312, 0.8801], ["O", 0.2986, 0.0707, 0.4938], ["O", 0.9652, 0.7933, 0.9602], ["B", 0.4144, 0.0341, 0.4986], ["B", 0.864, 0.5103, 0.5957], ["B", 0.7926, 0.4674, 0.7246], ["O", 0.9225, 0.5593, 0.5623], ["O", 0.8658, 0.3889, 0.6038], ["O", 0.8737, 0.2528, 0.7663]]}, "structure_after_r2scan": {"lattice_angstrom": [[10.88, 0.0, 0.0], [0.0, 10.88, 0.0], [0.0, 0.0, 32.202]], "sites_fractional": [["Si", 0.0502, 0.0448, 0.4282], ["Si", 0.2453, 0.2521, 0.4101], ["Si", 0.9791, 0.4826, 0.4185], ["Si", 0.2568, 0.7637, 0.4206], ["Si", 0.4619, 0.9711, 0.4211], ["Si", 0.7754, 0.2786, 0.4227], ["Si", 0.4479, 0.4488, 0.4231], ["Si", 0.7281, 0.7391, 0.4276], ["Si", 0.1157, 0.38, 0.3743], ["Si", 0.3736, 0.1172, 0.3762], ["Si", 0.1235, 0.8855, 0.3816], ["Si", 0.3665, 0.6143, 0.3827], ["Si", 0.6167, 0.3714, 0.383], ["Si", 0.8815, 0.1244, 0.386], ["Si", 0.621, 0.8748, 0.3834], ["Si", 0.8692, 0.6332, 0.3826], ["Si", 0.9941, 0.2446, 0.337], ["Si", 0.247, 0.9964, 0.3355], ["Si", 0.9991, 0.7537, 0.3396], ["Si", 0.2477, 0.502, 0.3359], ["Si", 0.5024, 0.2463, 0.3374], ["Si", 0.7513, 0.0004, 0.3412], ["Si", 0.4977, 0.7445, 0.3401], ["Si", 0.7451, 0.5012, 0.3398], ["Si", 0.125, 0.125, 0.2956], ["Si", 0.375, 0.375, 0.2956], ["Si", 0.125, 0.625, 0.2956], ["Si", 0.375, 0.875, 0.2956], ["Si", 0.625, 0.125, 0.2956], ["Si", 0.875, 0.375, 0.2956], ["Si", 0.625, 0.625, 0.2956], ["Si", 0.875, 0.875, 0.2956], ["Si", 0.0, 0.0, 0.2534], ["Si", 0.25, 0.25, 0.2534], ["Si", 0.0, 0.5, 0.2534], ["Si", 0.25, 0.75, 0.2534], ["Si", 0.5, 0.0, 0.2534], ["Si", 0.75, 0.25, 0.2534], ["Si", 0.5, 0.5, 0.2534], ["Si", 0.75, 0.75, 0.2534], ["Si", 0.125, 0.375, 0.2112], ["Si", 0.375, 0.125, 0.2112], ["Si", 0.125, 0.875, 0.2112], ["Si", 0.375, 0.625, 0.2112], ["Si", 0.625, 0.375, 0.2112], ["Si", 0.875, 0.125, 0.2112], ["Si", 0.625, 0.875, 0.2112], ["Si", 0.875, 0.625, 0.2112], ["Si", 0.0, 0.25, 0.1689], ["Si", 0.25, 0.0, 0.1689], ["Si", 0.0, 0.75, 0.1689], ["Si", 0.25, 0.5, 0.1689], ["Si", 0.5, 0.25, 0.1689], ["Si", 0.75, 0.0, 0.1689], ["Si", 0.5, 0.75, 0.1689], ["Si", 0.75, 0.5, 0.1689], ["Si", 0.125, 0.125, 0.1267], ["Si", 0.375, 0.375, 0.1267], ["Si", 0.125, 0.625, 0.1267], ["Si", 0.375, 0.875, 0.1267], ["Si", 0.625, 0.125, 0.1267], ["Si", 0.875, 0.375, 0.1267], ["Si", 0.625, 0.625, 0.1267], ["Si", 0.875, 0.875, 0.1267], ["Si", 0.0018, 0.9968, 0.0851], ["Si", 0.2565, 0.2489, 0.0839], ["Si", 0.9991, 0.4981, 0.0843], ["Si", 0.2532, 0.7515, 0.0842], ["Si", 0.4978, 0.9996, 0.0841], ["Si", 0.753, 0.253, 0.0845], ["Si", 0.5014, 0.4984, 0.0825], ["Si", 0.7529, 0.7485, 0.0851], ["Si", 0.1312, 0.3766, 0.0432], ["Si", 0.3809, 0.1263, 0.039], ["Si", 0.1295, 0.8773, 0.0418], ["Si", 0.3795, 0.6317, 0.0405], ["Si", 0.6359, 0.3787, 0.0393], ["Si", 0.8806, 0.1259, 0.0441], ["Si", 0.627, 0.8732, 0.0444], ["Si", 0.8762, 0.6251, 0.0415], ["Si", 0.0254, 0.2322, 0.0039], ["Si", 0.2276, 0.0252, 0.999], ["Si", 0.025, 0.7283, 0.0025], ["Si", 0.2308, 0.5249, 0.0021], ["Si", 0.5441, 0.2211, 0.0006], ["Si", 0.7417, 0.0103, 0.0051], ["Si", 0.5243, 0.7416, 0.9984], ["Si", 0.7322, 0.5344, 0.9959], ["O", 0.8066, 0.9389, 0.9661], ["B", 0.9041, 0.888, 0.9462], ["O", 0.312, 0.805, 0.5888], ["Al", 0.4777, 0.3265, 0.9088], ["B", 0.2827, 0.7068, 0.8837], ["O", 0.7448, 0.4213, 0.7497], ["O", 0.3425, 0.3448, 0.4346], ["Al", 0.3807, 0.8966, 0.9263], ["B", 0.0853, 0.6504, 0.4763], ["O", 0.0393, 0.9953, 0.4751], ["O", 0.0204, 0.168, 0.7107], ["Al", 0.167, 0.6548, 0.6403], ["B", 0.8451, 0.4775, 0.9132], ["O", 0.1026, 0.7819, 0.6137], ["Al", 0.2879, 0.9687, 0.8128], ["O", 0.8131, 0.5827, 0.7069], ["O", 0.638, 0.5943, 0.5121], ["O", 0.372, 0.3923, 0.743], ["O", 0.7152, 0.1889, 0.5453], ["O", 0.1841, 0.7173, 0.4629], ["O", 0.7219, 0.2263, 0.468], ["O", 0.1195, 0.1214, 0.6251], ["B", 0.5916, 0.5706, 0.4743], ["B", 0.1989, 0.5214, 0.8401], ["O", 0.7761, 0.9905, 0.6326], ["O", 0.4586, 0.98, 0.5363], ["O", 0.4777, 0.8115, 0.9568], ["Al", 0.087, 0.4639, 0.6934], ["B", 0.2751, 0.055, 0.7273], ["Al", 0.5492, 0.5681, 0.5565], ["O", 0.1281, 0.9152, 0.8301], ["B", 0.9102, 0.2681, 0.9281], ["O", 0.6177, 0.8629, 0.8681], ["O", 0.3572, 0.6771, 0.7399], ["O", 0.6219, 0.6567, 0.5965], ["Al", 0.3329, 0.3229, 0.6969], ["O", 0.8766, 0.3836, 0.4364], ["O", 0.966, 0.3057, 0.9639], ["O", 0.3749, 0.9263, 0.6458], ["B", 0.7193, 0.2073, 0.5077], ["O", 0.9519, 0.7937, 0.6967], ["O", 0.7458, 0.1144, 0.7097], ["O", 0.2749, 0.0619, 0.7681], ["O", 0.6408, 0.1101, 0.9876], ["O", 0.6224, 0.633, 0.9849], ["B", 0.9472, 0.0526, 0.8957], ["O", 0.648, 0.8625, 0.5317], ["O", 0.6119, 0.0159, 0.7562], ["Al", 0.8633, 0.217, 0.7012], ["O", 0.8594, 0.1972, 0.6405], ["Al", 0.0191, 0.1927, 0.7667], ["O", 0.1056, 0.1375, 0.5508], ["O", 0.2151, 0.4225, 0.8633], ["O", 0.3802, 0.295, 0.8083], ["B", 0.7443, 0.7972, 0.5149], ["B", 0.042, 0.0097, 0.8252], ["O", 0.437, 0.0301, 0.8943], ["B", 0.1123, 0.4137, 0.7806], ["B", 0.6805, 0.0158, 0.7194], ["O", 0.1437, 0.1645, 0.4337], ["B", 0.3745, 0.7787, 0.7638], ["O", 0.5246, 0.4248, 0.5753], ["O", 0.4677, 0.9823, 0.8114], ["O", 0.295, 0.642, 0.9191], ["B", 0.4054, 0.3954, 0.7839], ["B", 0.7741, 0.3252, 0.7752], ["O", 0.4969, 0.4885, 0.4695], ["O", 0.8237, 0.5941, 0.6182], ["O", 0.9446, 0.9344, 0.909], ["O", 0.9047, 0.1456, 0.9196], ["O", 0.995, 0.0777, 0.8573], ["O", 0.2918, 0.81, 0.7936], ["B", 0.4066, 0.874, 0.6082], ["B", 0.0589, 0.1104, 0.5878], ["O", 0.0546, 0.4247, 0.7445], ["O", 0.6, 0.6444, 0.8605], ["Al", 0.5388, 0.3558, 0.6209], ["O", 0.6334, 0.6256, 0.4385], ["O", 0.0189, 0.0466, 0.7864], ["Al", 0.8859, 0.6629, 0.6679], ["O", 0.8596, 0.3538, 0.9025], ["B", 0.1687, 0.8367, 0.584], ["B", 0.3032, 0.8789, 0.6758], ["B", 0.8928, 0.6673, 0.8618], ["O", 0.7946, 0.7456, 0.8596], ["O", 0.9398, 0.0575, 0.5907], ["O", 0.827, 0.7421, 0.542], ["B", 0.5477, 0.906, 0.5515], ["Al", 0.5271, 0.5096, 0.8516], ["B", 0.6464, 0.2647, 0.8435], ["O", 0.3684, 0.8574, 0.4339], ["O", 0.1554, 0.5171, 0.8001], ["O", 0.2719, 0.9719, 0.9548], ["Al", 0.2547, 0.2764, 0.8394], ["O", 0.2261, 0.5594, 0.6953], ["O", 0.7103, 0.3111, 0.8109], ["O", 0.761, 0.7726, 0.6439], ["B", 0.2881, 0.6592, 0.7067], ["O", 0.2598, 0.939, 0.7089], ["Al", 0.1461, 0.0232, 0.5153], ["B", 0.8031, 0.3095, 0.624], ["B", 0.7245, 0.6799, 0.6145], ["B", 0.7362, 0.8978, 0.6567], ["O", 0.4973, 0.0297, 0.4664], ["B", 0.8571, 0.0791, 0.6199], ["O", 0.4321, 0.4823, 0.9007], ["O", 0.4128, 0.6495, 0.5496], ["O", 0.1238, 0.6226, 0.9869], ["O", 0.6875, 0.3257, 0.6346], ["O", 0.0697, 0.7555, 0.7622], ["O", 0.2766, 0.1561, 0.7011], ["B", 0.0075, 0.7794, 0.7308], ["O", 0.514, 0.2823, 0.9563], ["O", 0.1215, 0.2937, 0.7979], ["B", 0.3327, 0.6677, 0.579], ["O", 0.2664, 0.594, 0.6035], ["O", 0.4756, 0.8473, 0.7538], ["O", 0.0515, 0.5423, 0.4581], ["O", 0.3162, 0.8243, 0.8814], ["O", 0.996, 0.6946, 0.8406], ["B", 0.6689, 0.7487, 0.8632], ["O", 0.3, 0.4648, 0.96], ["O", 0.1759, 0.3427, 0.6745], ["O", 0.5871, 0.3559, 0.8679], ["O", 0.2699, 0.0988, 0.8492], ["O", 0.3521, 0.2382, 0.8912], ["Al", 0.1358, 0.1866, 0.6719], ["O", 0.0175, 0.694, 0.5091], ["O", 0.1229, 0.129, 0.9866], ["O", 0.7894, 0.5045, 0.95], ["O", 0.1453, 0.8991, 0.5511], ["O", 0.4369, 0.3257, 0.6582], ["B", 0.923, 0.6633, 0.5342], ["Al", 0.1237, 0.7547, 0.8154], ["O", 0.272, 0.7519, 0.6753], ["B", 0.5201, 0.9489, 0.7734], ["O", 0.5223, 0.8807, 0.594], ["O", 0.2261, 0.6477, 0.8495], ["O", 0.7678, 0.7968, 0.4729], ["O", 0.0296, 0.5824, 0.6598], ["O", 0.681, 0.9102, 0.6943], ["B", 0.3395, 0.5279, 0.9264], ["Al", 0.5628, 0.0043, 0.8569], ["O", 0.8868, 0.5607, 0.8854], ["O", 0.4569, 0.496, 0.8037], ["O", 0.8792, 0.3792, 0.6917], ["O", 0.633, 0.1462, 0.8541], ["B", 0.3526, 0.1172, 0.881], ["O", 0.2933, 0.044, 0.4946], ["O", 0.9661, 0.7875, 0.9602], ["B", 0.4123, 0.0196, 0.4986], ["B", 0.8731, 0.5063, 0.5895], ["B", 0.812, 0.4622, 0.7156], ["O", 0.9256, 0.5501, 0.5547], ["O", 0.8752, 0.3857, 0.6001], ["O", 0.8682, 0.2485, 0.7633]]}, "definitions": "The barrier for holes is the channel's valence edge less the insulator's, and that for electrons is the insulator's conduction edge less the channel's. By our own rule, the glass's valence edge passes over one filled level for every 20 anions, which in oxides usually puts it 0.2 to 0.7 eV under the highest, and with nitrogen can put it further. Its conduction edge passes over up to as many empty levels that are spread over fewer than ten atoms.", "run_times": ["r²SCAN and HSE06 on the channel's crystal in our DFT code (8 atoms): 26 s on 16 vCPUs (Intel Xeon).", "melt, quench and vibrations of the glass with PET-MAD, 6 runs (125 atoms): 2,327 to 3,425 s each on 4 vCPUs (AMD EPYC).", "r²SCAN relaxation of the glass in our DFT code, 6 runs (125 atoms): 206 to 721 s each on 16 vCPUs (AMD EPYC, Intel Xeon).", "levels of the glass in our DFT code, once with HSE06 and twice with dielectric-dependent PBE0, 6 runs (125 atoms): 221 to 334 s each on 16 vCPUs (AMD EPYC).", "melt and quench of the insulator on the channel with PET-MAD, 10 runs (244 atoms): 514 to 1,695 s each on 16 vCPUs (AMD EPYC, Intel Xeon).", "r²SCAN relaxation of the stack in our DFT code, 10 runs (244 atoms): 116 to 311 s each on 16 vCPUs (AMD EPYC, Intel Xeon)."]}